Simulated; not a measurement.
{"formula": "YMn4Si2", "space_group": "Cmmm", "property": "orbital make-up of the electronic states", "method": {"name": "r²SCAN, with Löwdin's projections of the states", "program": "our DFT code", "known_error": "In our tests on 61 crystals, our DFT code and VASP agreed within 0.05 eV on a centre and 1 point on a share nine times in ten, but another choice of orbitals often changes a share by 10 to 60% of itself, and typically moves a centre by 0.1 eV, or by 0.3 for an early metal's d and 0.7 for a metal's p."}, "notes": ["Our DFT code projects the states on free atoms' orbitals, made orthogonal by Löwdin's method, and our own script averages over energy, so counts and shares are approximate.", "A shell's centre is the mean energy of the middle 80% of its filled states, over all its element's atoms, and its marks are the means around their 10% and 90% points. Its count includes its share of the bonds, so a formally empty shell has one too.", "Energies are from the Fermi level, and states are counted down to −12 eV, or −17 for Y 4d and Si 3p. A shell may have gaps between its marks, so its centre is a mean and needn't be a level. Weight in a distant band can pull a mark far out, and the centre too.", "Densities of states are of both spins, and are converged to about 5%, except beside narrow peaks and in dips. Those at the Fermi level are averaged over about 0.1 eV, so beside a steep edge they take in its tail.", "The rest of the states lies in shells that aren't named, such as most elements' outer s, or in no orbital, as between the atoms. Most metals' empty p shells aren't projected on, so their neighbours' counts and shares take in part of that weight.", "The d shell of Y is wide enough to take in part of the neighbours' states, so its weight in the filled states and at the Fermi level can be too high.", "The remaining notes are on the crystal's structure and ground state.", "r²SCAN can give a metal moments that are too large, or that the real one lacks, and can choose the wrong order.", "r²SCAN's large moments on Mn made several metals' volumes over 5% too large in our tests."], "structure": {"cell": {"a": 3.895, "b": 14.029, "c": 3.99}, "sites": [["Y", "2a", 0, 0, 0], ["Mn", "4i", 0, 0.3134, 0], ["Mn", "4j", 0, 0.1883, 0.5], ["Si", "4j", 0, 0.4143, 0.5]], "relaxed_in": "r²SCAN", "starting_structure": "a calculated one, made by putting other elements into a structure from the Materials Project or the Crystallography Open Database and relaxing it with the learned potential PET-OMat"}, "values": {"filled_shells": {"Y 4d": {"electrons_per_atom": 2.3, "centre_eV": -2.82, "lower_mark_eV": -7.8, "upper_mark_eV": -0.5}, "Mn 3d": {"electrons_per_atom": 5.7, "centre_eV": -2.9, "lower_mark_eV": -4.4, "upper_mark_eV": -1.0}, "Si 3p": {"electrons_per_atom": 3.3, "centre_eV": -3.53, "lower_mark_eV": -6.4, "upper_mark_eV": -1.3}}, "states_at_the_fermi_level_per_eV_per_atom": 0.33, "mean_states_per_eV_per_atom_in_ranges_from_the_fermi_level": {"−1.5 to 0 eV": 0.59, "−0.3 to 0 eV": 0.45, "0 to 0.3 eV": 0.35, "0 to 1.5 eV": 0.82}, "shares_at_the_fermi_level_percent": {"Mn 3d": 69, "Y 4d": 12, "Si 3p": 7, "the rest": 12}, "states_at_the_fermi_level_per_eV_per_atom_of_its_element": {"Y 4d": 0.28, "Mn 3d": 0.39, "Si 3p": 0.084}}, "ground_state": {"method": "r²SCAN", "program": "our DFT code", "energy_above_hull_meV_per_atom": 52, "magnetic_order": "antiferromagnetic"}, "notes_on_the_results": {"notes": ["Within 1.5 eV of the Fermi level the density of states, per eV and atom and averaged over about 0.1 eV, is highest (1.38) at +0.75 eV. Within 1.5 eV of the Fermi level it is lowest (0.30) at +0.10 eV.", "The remaining notes are on the crystal's structure and ground state.", "The crystal lies 52 meV per atom above another structure of this formula, one built by analogy with a form of YRe₄Si₂, in space group P4_2/mnm."]}, "run_times": {"this_property": ["Our DFT code, r²SCAN single point with density of states (14 atoms, 243 k-points, 1,445-point k-mesh for the density of states, spin-polarised): 44 s on 16 vCPUs (AMD EPYC)."]}}